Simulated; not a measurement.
{"formula": "NbRh", "space_group": "P4/mmm", "property": "surface energy and work function", "of": {"face": "(1 0 0)", "termination": "half a plane of Rh, with Nb at 1.42 Å beneath it as cut"}, "method": {"name": "r²SCAN on a slab", "program": "dft", "known_error": "In our r²SCAN tests, work functions were 0.2 eV too low on average and up to 0.7 (37 faces of 16 crystals), and five elements' mean surface energies within 21% of measurement; compounds' are untested."}, "notes": ["The surface stress is rough: in our test on one face of a metal, it went from 0.8 to 1.9 N/m with the mesh and the thickness.", "The cut leaves half of one plane on each side, and a face that ends in a whole plane can have very different values.", "The cut breaks 36.5 Nb–Rh (2.79 Å), 9.1 Nb–Nb (2.85 Å) and 9.1 Rh–Rh (2.85 Å) bonds per nm², for the two new faces together.", "The slab is bare and stoichiometric. A learned potential (PET-OMat) chose its cut and starting positions, from which r²SCAN relaxed it. A reconstruction may have been missed, and no other thickness was tried."], "structure": {"cell": {"a": 2.849, "c": 3.851}, "sites": [["Nb", "1a", 0, 0, 0], ["Rh", "1d", 0.5, 0.5, 0.5]], "relaxed_in": "r²SCAN", "starting_structure": "a measured one from the Crystallography Open Database", "slab": {"atoms": 20, "thickness_A": 14.2, "surface_cell": {"a": 2.85, "b": 7.7, "gamma": 90.0}}}, "values": {"surface_energy_J_per_m2": 2.58, "work_function_eV": 4.12, "tensile_surface_stress_averaged_over_directions_N_per_m": 1.7, "outer_atoms_move_out_from_slab_middle_A": {"Rh": -0.21}}, "ground_state": {"method": "r²SCAN", "program": "dft", "energy_above_hull_meV_per_atom": 0, "magnetic_order": "none"}, "notes_on_the_results": {"notes": ["Another cut of this face gives 2.6 J/m², as the mean of its two sides."]}, "run_times": {"this_property": ["The learned potential PET-OMat, first guess at the structure, which DFT may not use (2 atoms): 10 s on 4 vCPUs (AMD EPYC).", "The learned potential PET-OMat, screening and relaxations of candidate slabs, 3 runs (at most 112 atoms): from 16 s (1 face) to 63 s (12 faces) on 16 vCPUs (AMD EPYC), summing to 97 s.", "r²SCAN relaxation in a fixed cell, 4 runs (cell with vacuum, 4 steps): from 37 s (14 atoms, 104 k-points) to 64 s (10 atoms, 130 k-points) on 16 vCPUs (AMD EPYC), summing to 3.4 min.", "r²SCAN relaxation in a fixed cell (8 atoms, 169 k-points, cell with vacuum, 5 steps): 1.9 min on 4 vCPUs (Intel Xeon).", "r²SCAN single point, 3 runs (cell with vacuum): from 20 s (16 atoms, 190 k-points) to 30 s (20 atoms, 152 k-points) on 16 vCPUs (AMD EPYC), summing to 71 s.", "r²SCAN single point, 7 runs: from 11 s (2 atoms, 6,137 k-points) to 88 s (10 atoms, 285 k-points, cell with vacuum) on 4 vCPUs, summing to 4.0 min.", "Together these used 2.1 vCPU-hours.", "These runs were for 5 cuts of its faces together."]}}